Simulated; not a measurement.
{"formula": "ZnAlON", "space_group": "Pca2_1", "property": "surface energy and band edges", "of": {"face": "(1 2 0)", "termination": "ZnAlON, with ZnAlON at 0.92 Å beneath it as cut"}, "method": {"name": "r²SCAN on a slab, with HSE06 for the band edges that are marked so", "program": "dft", "known_error": "In our tests on ten faces, ionisation energies were on average 0.4 eV off in HSE06 and 0.8 in r²SCAN, and up to 1.1 and 1.7 too low (MgO), and seven faces' affinities 0.3 and 0.4 eV off on average, and up to 0.9 and 1.2; the surface energy is untested."}, "notes": ["The band edges are the crystal's own, and leave out the face's states in the gap.", "The cut breaks 3.1 Al–N (1.88 Å), 3.1 Al–O (1.82 Å), 3.1 Zn–N (1.96 Å) and 3.1 Zn–O (1.99 Å) bonds per nm², for the two new faces together.", "The slab is bare and stoichiometric. A learned potential (PET-OMat) chose its cut and starting positions, from which r²SCAN relaxed it, with its middle held. A reconstruction may have been missed.", "The remaining notes are on the crystal's structure and ground state.", "The gap in r²SCAN is typically 20 to 30% too narrow, by our tests."], "values": {"surface_energy_J_per_m2": 1.8, "ionisation_energy_eV": 6.16, "electron_affinity_eV": 3.42, "ionisation_energy_hse06_eV": 6.7, "electron_affinity_hse06_eV": 3.03, "gap_at_face_eV": 2.06, "filled_surface_states_above_valence_top_eV": 0.54, "empty_surface_states_below_conduction_bottom_eV": 0.14, "tensile_surface_stress_averaged_over_directions_N_per_m": -1.5, "outer_atoms_move_out_from_slab_middle_A": {"N": -0.04, "Zn": {"least": -0.34, "greatest": -0.23}, "Al": -0.29, "O": -0.03}}, "structure": {"cell": {"a": 5.477, "b": 6.311, "c": 5.097}, "sites": [["Zn", "4a", 0.0759, 0.1397, 0], ["Al", "4a", 0.0864, 0.6173, 0.0008], ["O", "4a", 0.0664, 0.1388, 0.4019], ["N", "4a", 0.0964, 0.6099, 0.3679]], "relaxed_in": "r²SCAN", "starting_structure": "a calculated one from the Open Quantum Materials Database", "slab": {"atoms": 96, "thickness_A": 16.4, "surface_cell": {"a": 5.1, "b": 12.64, "gamma": 90.0}}}, "ground_state": {"method": "r²SCAN", "program": "dft", "energy_above_hull_meV_per_atom": 9, "magnetic_order": "none"}, "notes_on_the_results": {"notes": ["Another cut of this face gives 1.85 J/m².", "The remaining notes are on the crystal's structure and ground state.", "The crystal lies 9 meV per atom above another structure of this formula, one from OQMD in space group Pmc2_1."]}, "run_times": {"this_property": ["The learned potential PET-OMat, first guess at the structure, which DFT may not use (16 atoms): 11 s on 4 vCPUs (AMD EPYC).", "The learned potential PET-OMat, screening and relaxations of candidate slabs, 3 runs (at most 128 atoms): from 42 s (1 face) to 4.8 min (13 faces) on 16 vCPUs (Intel Xeon), summing to 6.9 min.", "r²SCAN relaxation in a fixed cell, 8 runs (cell with vacuum): from 9 s (32 atoms, 12 k-points, 3 steps) to 46 s (96 atoms, 8 k-points, 5 steps) on 16 vCPUs (AMD EPYC), summing to 3.4 min.", "r²SCAN single point, 10 runs: from 14 s (16 atoms, 4×4×4 k-mesh) to 43 s (48 atoms, 16 k-points, cell with vacuum) on 4 vCPUs (AMD EPYC), summing to 4.3 min.", "r²SCAN single point, 5 runs (cell with vacuum): from 15 s (48 atoms, 16 k-points) to 32 s (96 atoms, 8 k-points) on 16 vCPUs (AMD EPYC), summing to 1.9 min.", "r²SCAN single point with band energies, 4 runs (cell with vacuum): from 25 s (48 atoms, 16 k-points, bands at 28 k-points) to 77 s (96 atoms, 8 k-points, bands at 18 k-points) on 16 vCPUs (AMD EPYC), summing to 3.4 min.", "r²SCAN single point with band energies (16 atoms, 54 k-points, bands at 1 k-point): 8 s on 4 vCPUs (AMD EPYC).", "HSE06 single point, 5 runs: from 16 s (16 atoms, 54 k-points) to 60 s (64 atoms, 3 k-points, cell with vacuum) on 16 vCPUs (AMD EPYC), summing to 2.9 min.", "Together these used 5.2 vCPU-hours.", "These runs were for 4 cuts of its faces together."]}}